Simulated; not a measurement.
{"film": "amorphous In–Ga–Zn oxide (In:Ga:Zn = 3:1:1)", "defect": "an oxygen vacancy", "method": "Plane-wave PAW DFT in VASP 6.6.1, with the potentials In_d, Ga_d_GW, Zn, O and H, at 450 eV, in a periodic amorphous cell of about 72 metal atoms, made self-consistent at the one k-point (¼, ¼, ¼). Each run begins with a rough one in PBEsol, which in a charged cell gives a BRMIX warning, as it starts from neutral atoms. Every run is a single point at a structure that r²SCAN relaxed in our DFT code, in a cell that a learned potential had quenched. A defect's structure is a minimum from a search about one site. It needn't be the lowest there, nor its charge the stable one. The cell has one defect for about 100 O, and a uniform background cancels any charge. Its O are matched to the perfect film's by the least movement, which also names any vacant site, and a distance from the defect is from the nearest of that site and its H. The O K edge is the absorption of X-rays by one O's 1s electron, in the dipole approximation, as the mean of three polarisations. The cell is made self-consistent, without spin, with a whole 1s electron or half of one taken from that O and from the cell, in the meta-GGA r²SCAN or LAK. With that density held, the empty levels are found at four special k-points. A line's energy is its level, plus the cost in total energy of the whole hole in the same functional, plus one constant for each method, which puts crystalline ZnO's highest peak at 537.6 eV, the median of seven published spectra, which span 1.1 eV. Lines are Gaussians, 1 eV wide at half height, and there are no vibrations or excitations of a second electron. Everything is for 528 to 548 eV. The edge is where the cross-section first reaches 0.25 Mb, the mean energy is weighted by it, and a peak is a maximum that stands out by 3% of the highest. An initial-state shift is the depth of r²SCAN's 1s level with no hole, less the mean in the perfect cell. For that, the levels of the half of the atoms that lie furthest from the defect are aligned with the perfect cell's. The O is the hydroxyl's, or at a vacancy the one within 4 Å whose level the vacancy changes most, up or down. It's compared with the O at the same site of the perfect film. A film's spectrum would be the mean over all its O. In, Ga and Zn count as bonded to O within 2.65, 2.35 and 2.5 Å, and to H within 2.45, 2.2 and 2.25, and H to O within 1.3.", "film's_making": "The film is modelled by 8 cubic, periodic and stoichiometric cells of 168 atoms, with no surface and no hydrogen of their own. A learned potential cooled each from a melt, at 10 K/ps from 1,900 to 700 K, at no pressure. r²SCAN relaxed the cells to zero pressure, though a cube keeps a shear stress of about 1 GPa, and aged them: it put a vacancy (neutral, and +2) or a proton at each O, or a hydride beside each metal atom, relaxed, undid that and relaxed again, and kept any form that was over 0.04 eV lower with no O–O or metal–metal bond. A wider search can still find lower ones. A sputtered or ALD film isn't made so, and its structure may differ.", "known_errors": "At three sites in r²SCAN with a whole hole, a 3×3×3 mesh in place of the four k-points changed the cross-section by 1% on average, and moved the edge and peaks by at most 0.1 eV, though a faint peak can come or go. No larger cell was tried, and no second code has repeated a spectrum.", "lab_check": "Six measured peaks of crystalline β-Ga₂O₃, In₂O₃ and Mg(OH)₂ were compared with our nearest ones. On the scale that we had fixed beforehand, from the highest peaks of ZnO and MgO, r²SCAN's with a whole hole were 1.0 eV off on average, or 30% of the peaks' spacing, which misses our bar of 15%. That matched different peaks of MgO, so after seeing the spectra we set the scale here on ZnO alone. On it the miss is 0.5 eV (15%) with a whole hole in either functional, which is no fresh test. Half a hole does as well on the oxides, but gives no separate first peak in the hydroxide. The heights weren't checked, and we found no measured spectrum of a film like these or of a defect.", "series": "O K edges: oxygen vacancies in amorphous In–Ga–Zn oxide (In:Ga:Zn = 3:1:1)", "cell": {"name": "cell 7, site 124", "atoms_with_no_defect": "In42 Ga14 Zn14 O98", "side_Å": 12.91, "film's_density_g/cm³": 6.27}, "charge": "0", "metals_about_the_vacant_site_in_the_perfect_film": "In2Zn2", "atoms_within_4_Å_of_the_defect_or_described_below,_by_their_numbers_in_this_cell,_xyz_in_Å": "the vacant site: 0.00 0.00 0.00; In 30: 0.75 1.11 -0.91; In 28: -0.72 -0.11 1.60; Zn 66: -1.88 -0.25 -1.38; Zn 56: 1.07 -2.26 0.22; O 72: -2.28 -1.15 0.40; O 133: -0.21 0.21 -2.70; O 121: 0.46 -1.89 2.00; O 94: 1.75 2.06 0.83; O 119: -0.12 -2.61 -1.27; O 89: -1.45 2.37 1.01; Zn 68: 2.91 0.35 1.22; O 124: 2.51 0.60 -1.99; O 127: 2.98 -1.36 0.14; O 70: -0.15 2.81 -1.76; O 140: -2.63 1.54 -1.55; O 107: 0.42 1.35 3.32; In 23: 0.33 3.00 2.04; O 154: -2.13 0.25 3.18; In 12: -2.19 -3.11 -0.56; O 92: -2.57 -1.79 -2.26; Ga 49: 1.00 -0.74 -3.71; Ga 53: 3.39 -1.04 -1.68; Zn 67: -1.44 1.75 -3.21", "about_this_form": ["In r²SCAN this form's highest filled level lies 0.3 to 0.7 eV under the conduction edge. ", "The film doesn't go back once this defect is undone, so its changes include a lasting rearrangement."], "O": "atom 133", "is": "the most changed O within 4 Å", "neighbours_(and_how_many_O_each_metal_has)": "Ga at 1.84 Å (4 O), Zn at 2.04 Å (5 O), Zn at 2.17 Å (4 O), In at 2.22 Å (4 O)", "from_the_defect_Å": 2.71, "in_the_perfect_film": "Ga at 1.82 Å (5 O), Zn at 1.95 Å (5 O), In at 2.21 Å (6 O)", "moved_from_there_Å": 0.31, "initial-state_shift_in_r²SCAN_eV": 0.22, "of_which_the_change_from_the_perfect_film_eV": 0.78, "absorption_in_the_perfect_film": {"cross-section_in_Mb_at_every_0.5_eV_from_528_eV": {"r²SCAN, whole hole": "0.00 0.00 0.00 0.00 0.01 0.03 0.07 0.13 0.25 0.46 0.75 0.99 1.08 1.16 1.06 0.71 0.47 0.43 0.50 0.59 0.64 0.60 0.55 0.52 0.49 0.49 0.51 0.56 0.64 0.67 0.63 0.58 0.54 0.45 0.37 0.33 0.31 0.30 0.32 0.35 0.40", "r²SCAN, half a hole": "0.00 0.00 0.00 0.01 0.03 0.06 0.09 0.15 0.24 0.41 0.64 0.87 1.10 1.31 1.19 0.81 0.64 0.63 0.69 0.76 0.72 0.68 0.64 0.58 0.56 0.57 0.59 0.68 0.76 0.77 0.75 0.76 0.68 0.55 0.45 0.39 0.36 0.36 0.38 0.44 0.48", "LAK, whole hole": "0.00 0.00 0.00 0.00 0.01 0.04 0.08 0.15 0.27 0.48 0.77 1.00 1.10 1.15 0.99 0.63 0.43 0.42 0.47 0.56 0.60 0.57 0.52 0.50 0.48 0.48 0.50 0.53 0.61 0.65 0.62 0.58 0.54 0.44 0.36 0.32 0.30 0.30 0.32 0.35 0.40"}, "peaks_in_eV_(and_Mb)": {"r²SCAN, whole hole": "534.6 (1.16), 538.0 (0.64), 542.4 (0.67)", "r²SCAN, half a hole": "534.6 (1.32), 537.5 (0.76), 542.3 (0.77)", "LAK, whole hole": "534.4 (1.15), 538.0 (0.60), 542.5 (0.65)"}, "edge_eV": {"r²SCAN, whole hole": 532.01, "r²SCAN, half a hole": 532.03, "LAK, whole hole": 531.92}, "mean_energy_eV": {"r²SCAN, whole hole": 538.76, "r²SCAN, half a hole": 539.01, "LAK, whole hole": 538.72}}, "absorption_with_the_defect": {"cross-section_in_Mb_at_every_0.5_eV_from_528_eV": {"r²SCAN, whole hole": "0.00 0.00 0.00 0.00 0.01 0.04 0.10 0.19 0.36 0.59 0.81 0.96 0.96 0.89 0.91 0.75 0.52 0.43 0.46 0.55 0.68 0.76 0.77 0.74 0.69 0.58 0.46 0.44 0.52 0.58 0.57 0.54 0.52 0.45 0.37 0.31 0.27 0.26 0.27 0.30 0.33", "r²SCAN, half a hole": "0.00 0.00 0.00 0.01 0.05 0.09 0.15 0.25 0.39 0.51 0.71 0.93 0.98 1.07 1.10 0.85 0.62 0.56 0.60 0.69 0.74 0.82 0.88 0.92 0.85 0.67 0.56 0.59 0.69 0.71 0.69 0.68 0.63 0.53 0.42 0.35 0.32 0.32 0.34 0.37 0.38", "LAK, whole hole": "0.00 0.00 0.00 0.00 0.01 0.05 0.12 0.21 0.39 0.64 0.85 0.96 0.90 0.83 0.84 0.68 0.47 0.41 0.45 0.54 0.65 0.72 0.74 0.71 0.66 0.56 0.45 0.43 0.50 0.56 0.57 0.54 0.51 0.44 0.36 0.30 0.26 0.25 0.27 0.30 0.32"}, "peaks_in_eV_(and_Mb)": {"r²SCAN, whole hole": "533.7 (0.98), 538.9 (0.77), 542.6 (0.58)", "r²SCAN, half a hole": "534.8 (1.12), 539.5 (0.92), 542.4 (0.72)", "LAK, whole hole": "533.6 (0.96), 538.9 (0.74), 542.8 (0.57)"}, "edge_eV": {"r²SCAN, whole hole": 531.72, "r²SCAN, half a hole": 531.48, "LAK, whole hole": 531.65}, "mean_energy_eV": {"r²SCAN, whole hole": 538.57, "r²SCAN, half a hole": 538.77, "LAK, whole hole": 538.53}}, "change_from_the_perfect_film_eV": {"edge": {"r²SCAN, whole hole": -0.29, "r²SCAN, half a hole": -0.55, "LAK, whole hole": -0.28}, "mean energy": {"r²SCAN, whole hole": -0.19, "r²SCAN, half a hole": -0.24, "LAK, whole hole": -0.19}}, "run_times": ["r²SCAN ground state, with core levels and field gradients, in VASP, 2 runs (167 to 168 atoms): 625 to 654 s each on 16 vCPUs (AMD EPYC, Intel Xeon).", "r²SCAN single point with a core hole, and its absorption at that density, in VASP, 2 runs (167 to 168 atoms): 1,905 to 2,255 s each on 16 vCPUs (AMD EPYC, Intel Xeon).", "r²SCAN single point with half a core hole, and its absorption at that density, in VASP, 2 runs (167 to 168 atoms): 1,440 to 5,327 s each on 16 vCPUs (Intel Xeon).", "LAK single point with a core hole, and its absorption at that density, in VASP, 2 runs (167 to 168 atoms): 1,749 to 2,326 s each on 16 vCPUs (Intel Xeon).", "LAK ground state, with core levels and field gradients, in VASP, 2 runs (167 to 168 atoms): 808 to 825 s each on 16 vCPUs (AMD EPYC)."]}